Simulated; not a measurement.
{"formula": "ScGa2", "space_group": "P6/mmm", "property": "relaxed structure and formation energy", "method": {"name": "r²SCAN", "program": "dft", "known_error": "On alloys and other crystals with few anions or none in our tests, it missed measured formation enthalpies by 0.05 eV per atom and volumes by 1.5% on average. Its competing phases and elements may have used any of our builds. Put on one zero, their energies agreed within 0.13 meV per atom in nine of ten, but about one magnetic run in fifty ended in another state."}, "notes": ["A learned potential took the relaxation's first steps, and DFT finished it. No distortion of lower symmetry was looked for, except any that an order of spins or orbitals brings, so the crystal may be unstable against one.", "The hull is built from a list of measured and predicted phases of these elements, in the same method. Most of those were relaxed by a learned potential and then loosely by DFT, which in a few left the potential's cell as it was.", "In our tests the cohesive energies of 22 transition metals missed by 0.4 eV per atom on average, and a compound carries its elements' errors in proportion.", "The states at the Fermi level are averaged over about 0.1 eV.", "The formation energy is relative to hcp Sc (ferromagnetic in r²SCAN, unlike the real metal; the moments lower that metal by about 40 meV per Sc atom) and α-Ga."], "structure": {"cell": {"a": 4.267, "c": 3.327}, "sites": [["Sc", "1a", 0, 0, 0], ["Ga", "2d", "1/3", "2/3", 0.5]], "relaxed_in": "r²SCAN", "before_relaxation": {"source": "a calculated one from the Alexandria database", "space_group": "P6/mmm", "cell": {"a": 4.354, "c": 3.248}, "sites": [["Sc", "1a", 0, 0, 0], ["Ga", "2d", "1/3", "2/3", 0.5]]}}, "values": {"formation_energy_eV_per_atom": -0.612, "energy_above_hull_meV_per_atom": 12, "cohesive_energy_eV_per_atom": 3.85, "band_gap_eV": 0.0, "states_at_fermi_level_per_eV_per_atom": 0.37, "unenhanced_sommerfeld_coefficient_mJ_per_K2_per_mol_of_atoms": 0.86, "density_g_per_cm3": 5.84, "volume_Å3_per_atom": 17.49, "magnetic_order": "none", "dimensions_of_bonding": 3, "is_polar": false, "nearest_neighbours_Å": {"Ga–Ga": 2.46, "Sc–Ga": 2.97}, "neighbours": {"Sc": "12 Ga at 2.97 Å and 2 Sc at 3.33 Å", "Ga": "3 Ga at 2.46 Å and 6 Sc at 2.97 Å"}, "lowest_mixture_of_other_formulas": [{"formula": "Sc3Ga5", "space_group": "Pnma", "share_of_atoms": 0.667, "formation_energy_eV_per_atom": -0.655, "structure_is_from": "the Materials Project"}, {"formula": "ScGa3", "space_group": "Pm-3m", "share_of_atoms": 0.333, "formation_energy_eV_per_atom": -0.513, "structure_is_from": "the Materials Project"}], "energy_above_that_mixture_meV_per_atom": -4}, "measured": ["Measured on ScGa2 (Imma): volume 18.06 Å³/atom (diffraction)."], "notes_on_the_results": {"notes": ["The crystal lies 12 meV per atom above another structure of this formula, a measured one (COD 1523235) in space group Imma. That structure has a formation energy of −0.624 eV per atom and 17.7 Å³ per atom, and is listed with 6 atoms in its primitive cell. On its own mesh of k-points, that structure's gap is zero in r²SCAN.", "The relaxed crystal is itself among the listed phases, one built by analogy with a form of YGa₂.", "No lower state came from starting with parallel spins."]}, "run_times": {"relaxation_and_ground_state": ["The learned potential PET-MAD, first guess at the structure, which DFT may not use (3 atoms): 7 s on 4 vCPUs (AMD EPYC).", "r²SCAN single point, 4 runs (3 atoms): from 5 s (189 k-points, spin-polarised) to 7 s (704 k-points, spin-polarised, light settings) on 4 vCPUs (Intel Xeon), summing to 23 s.", "r²SCAN relaxation (3 atoms, 891 k-points, 5 steps): 9 s on 4 vCPUs (Intel Xeon).", "r²SCAN relaxation (3 atoms, 5,120 k-points, 6 steps): 14 s on 16 vCPUs (Intel Xeon).", "r²SCAN single point with band energies (3 atoms, 972 k-points, bands at 309 k-points): 8 s on 4 vCPUs (Intel Xeon).", "Together these used 6.9 vCPU-minutes."]}}